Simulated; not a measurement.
{"formula": "Cr4ZnC2As", "space_group": "P-6m2", "property": "Bader charges", "method": {"name": "r²SCAN, with Bader's analysis of the density", "program": "our DFT code", "known_error": "In our tests on over 100 crystals, our DFT code's and VASP's mean charges of an element differed by 0.01 e in the median, and by about 0.3 e at most, in perchlorates, where our DFT code's match a calculation with all the electrons."}, "notes": ["Sites are numbered by element in the order of the structure's list, and are given only where an element's atoms differ by 0.05 e or more.", "A Bader charge is not an oxidation state: in a salt it's usually smaller, and in an alloy it also counts how the atoms share the space.", "Our own script averages the atoms' charges, and gives any maximum of the density on a bond between two like atoms of a non-metal or metalloid to those atoms.", "Electrons between the atoms, as in an electride, count as an atom's unless the density has a maximum there.", "The remaining notes are on the crystal's structure and ground state.", "r²SCAN puts the magnetic metals Cr, Fe and Co too low in energy beside many of their compounds, so one that has been made can seem unstable, most of all where that element is among its competing phases.", "r²SCAN can give a metal moments that are too large, or that the real one lacks, and can choose the wrong order."], "structure": {"cell": {"a": 3.048, "c": 11.968}, "sites": [["Cr", "2g", 0, 0, 0.3458], ["Cr", "2h", "1/3", "2/3", 0.1764], ["Zn", "1a", 0, 0, 0], ["C", "2i", "2/3", "1/3", 0.26], ["As", "1d", "1/3", "2/3", 0.5]], "relaxed_in": "r²SCAN", "starting_structure": "a calculated one from the Open Quantum Materials Database"}, "values": {"mean_charges_e": {"Cr": 1.1, "Zn": -0.41, "C": -1.59, "As": -0.79}, "charges_of_unlike_sites_e": {"Cr1": 1.17, "Cr2": 1.02}, "mean_basin_volumes_Å3": {"Cr": 9.6, "Zn": 18.2, "C": 10.6, "As": 18.2}}, "ground_state": {"method": "r²SCAN", "program": "our DFT code", "energy_above_hull_meV_per_atom": 102, "magnetic_order": "antiferromagnetic"}, "run_times": {"this_property": ["Our DFT code, r²SCAN single point with Bader charges (16 atoms, 867 k-points, spin-polarised): 44 s on 16 vCPUs (AMD EPYC)."]}}